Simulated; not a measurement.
{"formula": "CaFeSi2O6", "space_group": "C2/c", "property": "the elastic constants, and the bulk, shear and Young's moduli", "method": {"name": "small strains, starting from the crystal as relaxed in rev-vdW-DF2", "program": "VASP 6.6.1", "run_in": "rev-vdW-DF2", "as_run": ["VASP strained the relaxed crystal, in rev-vdW-DF2."], "in_general": "The cell is strained slightly along each independent direction, its atoms are relaxed, and the elastic constants are read from the stresses, in the ground state's own method and magnetic order. The moduli are Hill's means for a dense polycrystal at 0 K. They say how a perfect crystal gives at first, and nothing of when it yields or breaks. Our DFT code, VASP or ABINIT gives the forces and stresses, and our own scripts fit the constants to them. Outside our DFT code they also relax the atoms, and they correct VASP's stress for its cutoff."}, "notes": ["VASP strained the relaxed crystal, in rev-vdW-DF2."], "structure": {"cell": {"a": 9.964, "b": 8.871, "c": 5.2, "beta": 103.56}, "sites": [["Ca", "4e", 0, 0.1958, 0.25], ["Fe", "4e", 0, 0.5809, 0.25], ["Si", "8f", 0.2107, 0.0969, 0.7676], ["O", "8f", 0.1225, 0.4045, 0.1547], ["O", "8f", 0.1341, 0.2526, 0.6695], ["O", "8f", 0.1481, 0.0247, 0.015]], "relaxed_in": "rev-vdW-DF2", "starting_structure": "a measured one from the Crystallography Open Database"}, "values": {"bulk_modulus_in_GPa": 121, "shear_modulus_in_GPa": 59, "Young's_modulus_in_GPa": 152}, "notes_on_the_results": {"notes": ["Elastic constants in GPa (atoms relaxed under strains of about 1%, x along a and y in the plane of a and b): C₁₁ = 230, C₁₂ = 92.9, C₁₃ = 69.7, C₂₂ = 173, C₂₃ = 69.2, C₃₃ = 242, C₄₄ = 48.7, C₅₅ = 50.0, C₆₆ = 66.9, C₁₅ = 14.5, C₂₅ = 7.0, C₃₅ = 19.0, C₄₆ = −6.8.", "A polycrystal, by Hill's mean: bulk modulus 121 GPa, shear modulus 58.7 GPa, Young's modulus 152 GPa, Poisson's ratio 0.29."]}, "run_times": {"this_calculation": ["The learned potential PET-OMat, finite-difference Hessian to precondition DFT's relaxation, 9 runs (20 atoms): 10 to 13 s each on 4 vCPUs (AMD EPYC), summing to 1.8 min.", "VASP, rev-vdW-DF2 relaxation in a fixed cell for the elastic constants, 9 runs (20 atoms, 704 k-points, spin-polarised): from 23 min (2 steps) to 4.2 h (6 steps) on 32 vCPUs, summing to 17 h.", "VASP, rev-vdW-DF2 single point for the elastic constants (20 atoms, 704 k-points, spin-polarised): 22 min on 32 vCPUs (AMD EPYC).", "Together these used 541 vCPU-hours."]}}